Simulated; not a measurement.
{"formula": "Cu3PSe4", "space_group": "I-42m", "property": "surface energy and band edges", "of": {"face": "(1 0 1)", "terminations": ["Cu, with Se at 0.67 Å and Cu at 1.22 Å beneath it as cut", "Se, with Cu at 0.55 Å beneath it as cut"]}, "method": {"name": "r²SCAN on a slab", "program": "dft"}, "notes": ["The cut breaks 12.0 Cu–Se (2.38 to 2.43 Å) bonds per nm², for the two new faces together.", "The slab's two sides differ, so its energy and stress are their means, and any pair of numbers is in the order of the terminations.", "The slab is bare and stoichiometric. A learned potential (PET-OMat) chose its cut.", "The remaining notes are on the crystal's structure and ground state.", "r²SCAN puts Cu's and Ag's filled d levels too high, so such a compound's gap is typically 0.6 to 1.1 eV too narrow, and can close."], "caution": "Some of these results are doubtful; see the notes after them.", "values": {"mean_surface_energy_J_per_m2": null, "ionisation_energy_eV": null, "electron_affinity_eV": null}, "structure": {"cell": {"a": 5.497, "c": 10.826}, "sites": [["Cu", "2a", 0, 0, 0], ["Cu", "4d", 0, 0.5, 0.25], ["P", "2b", 0, 0, 0.5], ["Se", "8i", 0.239, 0.239, 0.3767]], "relaxed_in": "r²SCAN", "starting_structure": "a calculated one from the Open Quantum Materials Database", "slab": {"atoms": 40, "thickness_A": 24.5, "surface_cell": {"a": 5.5, "b": 6.66, "gamma": 114.4}}}, "ground_state": {"method": "r²SCAN", "program": "dft", "energy_above_hull_meV_per_atom": 0, "magnetic_order": "none"}, "notes_on_the_results": {"notes": ["As cut, the slab seems to have an electric field inside, from a polar cut or from charge that passes between its sides, and it wasn't relaxed. Another termination of this face needn't have one. Such a field tilts a slab's levels, and makes its energy depend on its thickness. So its figures are unreliable, and none is given as a value."], "on_the_method": {"known_error": "None applies, since it gives no value."}}, "run_times": {"this_property": ["The learned potential PET-OMat, first guess at the structure, which DFT may not use (8 atoms): 10 s on 4 vCPUs (AMD EPYC).", "The learned potential PET-OMat, screening and relaxations of candidate slabs, 3 runs (at most 128 atoms): from 44 s (1 face) to 5.5 min (13 faces) on 16 vCPUs, summing to 7.5 min.", "r²SCAN single point, 14 runs (cell with vacuum): from 20 s (48 atoms, 6 k-points) to 2.2 min (80 atoms, 15 k-points) on 16 vCPUs (AMD EPYC), summing to 16 min.", "r²SCAN single point, 10 runs: from 23 s (24 atoms, 9 k-points, cell with vacuum) to 3.0 min (8 atoms, 1,260 k-points) on 4 vCPUs (AMD EPYC), summing to 11 min.", "r²SCAN relaxation in a fixed cell, 9 runs (cell with vacuum): from 22 s (24 atoms, 25 k-points, 4 steps) to 4.1 min (80 atoms, 12 k-points, 6 steps) on 16 vCPUs (AMD EPYC), summing to 14 min.", "HSE06 single point with band energies (8 atoms, 5×5×5 k-mesh, bands at 3 k-points): 42 s on 16 vCPUs (AMD EPYC).", "HSE06 single point (8 atoms, 5×5×5 k-mesh): 34 s on 16 vCPUs (AMD EPYC).", "r²SCAN single point with band energies, 2 runs (8 atoms, bands at 1 k-point): 11 s (5×5×5 k-mesh) and 13 s (147 k-points) on 4 vCPUs (AMD EPYC).", "r²SCAN single point with band energies, 3 runs (cell with vacuum): from 72 s (32 atoms, 36 k-points, bands at 28 k-points) to 4.3 min (80 atoms, 18 k-points, bands at 18 k-points) on 16 vCPUs, summing to 9.8 min.", "HSE06 single point, 4 runs (cell with vacuum): from 45 s (24 atoms, 9 k-points) to 3.8 min (48 atoms, 6 k-points) on 16 vCPUs (AMD EPYC), summing to 11 min.", "Together these used 17 vCPU-hours.", "These runs were for 5 cuts of its faces together."]}}